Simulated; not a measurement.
{"material": "amorphous Hf₀.₈Y₀.₂O₁.₃₈N₀.₃₅ on GaN", "family": "amorphous insulators on GaN and silicon carbide", "design": {"channel": "GaN", "host": "Hf", "guest": "Y", "share": 0.2, "nitrogen": 0.2}, "what": "one cell of amorphous Hf₀.₈Y₀.₂O₁.₃₈N₀.₃₅", "formula": "Hf30Y7N13O51", "method": "Quenched from the melt with the learned potential PET-MAD, which also gave the vibrations, and relaxed with its cell in r²SCAN (our DFT code). The gap with vibrations is from one snapshot, so its difference from the gap at rest is noisy. A gap is at Γ. It passes over one filled level for every 20 anions, and up to as many empty ones that are spread over fewer than ten atoms. The optical permittivity is from r²SCAN in VASP.", "check_against_measurements": {"summary": "Barriers for holes were compared with 18 photoemission values from three groups, mostly of simple oxides on GaN. A change of insulator within one group's values was 0.63 eV off, against 1.03 eV for predicting no change, but among the metal oxides alone it was hardly better than predicting no change. Barriers for electrons failed the same check (1.6 eV off, no better than no change), and oxynitrides, the interface's own dipole and the other properties are unchecked.", "properties": {"barrier for holes": {"bar": "missed, with an error in a change of 0.63 eV, where 0.5 was allowed and predicting no change gives 1.03", "least_change_taken_as_resolved": "0.65 eV"}}, "failed": {"barrier for electrons": "an error in a change of 1.63 eV, against a bar of 0.50 and 1.60 for predicting no change"}}, "known_limit": "Against 12 measured cases on GaN and SiC, ten of this method's conduction edges were within about 0.8 eV, as often high as low. MgO's was about 3 eV too low, and that of an oxide of Al and Ti 1.5 eV too high. So a change in the barrier for electrons between insulators was no better than predicting none.", "caveats": ["By our own rule, a cell is partly crystallised if its cations' strongest Bragg peak is over half a perfect crystal's. Glassy ones have 0.15 to 0.4 of it, and some lie between.", "The hybrid's gaps of these glasses can miss those of real films by about 2 eV either way. Silica's is 9.9 eV against a measured 8.9 (Afanas'ev and Stesmans, 2000), and MgO's barriers on GaN are 2.3 eV for holes and 0.1 for electrons, against a measured 1.2 and 2.8 (Supardan and colleagues, 2019)."], "quench_ps": 13.8, "partly_crystallised": false, "density_g_cm3": 8.634, "optical_permittivity_zz": 4.77, "gap_ev": {"r2scan": 3.493, "hse06": 4.326, "dielectric_dependent_pbe0": 4.739, "dielectric_dependent_pbe0_with_vibrations": 4.6}, "cations": {"Hf": {"anions_around": 6.1, "median_bond_angstrom": 2.128}, "Y": {"anions_around": 6.571, "median_bond_angstrom": 2.277}}, "largest_force_left_ev_angstrom": 0.059, "structure_from_learned_potential": {"lattice_angstrom": [[11.031, 0.0, 0.0], [0.0, 11.031, 0.0], [0.0, 0.0, 11.031]], "sites_fractional": [["O", 0.2705, 0.2681, 0.2588], ["Hf", 0.1054, 0.8325, 0.9486], ["Hf", 0.3955, 0.597, 0.5162], ["Hf", 0.8786, 0.3063, 0.0477], ["O", 0.5646, 0.8026, 0.3782], ["O", 0.1602, 0.8481, 0.7703], ["O", 0.1261, 0.4324, 0.9126], ["Hf", 0.58, 0.8899, 0.5609], ["Hf", 0.6364, 0.4602, 0.5873], ["Y", 0.3259, 0.871, 0.3847], ["O", 0.424, 0.9068, 0.8543], ["N", 0.0268, 0.6539, 0.2017], ["Hf", 0.3945, 0.1928, 0.6747], ["Hf", 0.1768, 0.2545, 0.8582], ["O", 0.4079, 0.6714, 0.8478], ["O", 0.0294, 0.1943, 0.9698], ["O", 0.5543, 0.2997, 0.6368], ["O", 0.2973, 0.1197, 0.807], ["Hf", 0.6435, 0.3875, 0.3043], ["N", 0.7561, 0.7732, 0.1864], ["Hf", 0.6677, 0.6662, 0.3296], ["Hf", 0.0503, 0.8506, 0.6003], ["O", 0.9439, 0.952, 0.7027], ["O", 0.4036, 0.8277, 0.1757], ["N", 0.5554, 0.5225, 0.4184], ["Y", 0.9147, 0.132, 0.7968], ["O", 0.5086, 0.3265, 0.1892], ["Y", 0.1252, 0.1438, 0.1503], ["O", 0.7781, 0.4292, 0.4375], ["Hf", 0.7639, 0.637, 0.0559], ["N", 0.2878, 0.3582, 0.7329], ["O", 0.5679, 0.2406, 0.4051], ["Hf", 0.8361, 0.8153, 0.7933], ["O", 0.0285, 0.4593, 0.4266], ["O", 0.0536, 0.7259, 0.4479], ["N", 0.529, 0.0476, 0.6457], ["O", 0.8144, 0.1284, 0.0482], ["Hf", 0.3468, 0.3616, 0.1189], ["O", 0.9076, 0.5076, 0.017], ["O", 0.0606, 0.25, 0.4867], ["N", 0.465, 0.0927, 0.1679], ["Y", 0.1623, 0.5733, 0.3435], ["Hf", 0.9332, 0.3185, 0.3543], ["O", 0.6926, 0.5345, 0.1984], ["O", 0.4111, 0.8027, 0.5695], ["O", 0.2758, 0.631, 0.6701], ["Hf", 0.4105, 0.1667, 0.3287], ["O", 0.8128, 0.7053, 0.4222], ["O", 0.7448, 0.1824, 0.7074], ["Hf", 0.1501, 0.3675, 0.5924], ["O", 0.9475, 0.7169, 0.6798], ["N", 0.649, 0.8212, 0.7261], ["Hf", 0.6637, 0.3006, 0.8375], ["N", 0.6133, 0.9525, 0.0334], ["O", 0.4717, 0.0022, 0.3909], ["O", 0.2984, 0.1809, 0.5216], ["O", 0.0193, 0.3506, 0.1739], ["N", 0.9244, 0.825, 0.9669], ["O", 0.2715, 0.2262, 0.0234], ["Hf", 0.9058, 0.4966, 0.8155], ["N", 0.7823, 0.6428, 0.8641], ["O", 0.2325, 0.0413, 0.3111], ["O", 0.7903, 0.3002, 0.2276], ["O", 0.0755, 0.2198, 0.7153], ["O", 0.6012, 0.4619, 0.7966], ["Hf", 0.2725, 0.5237, 0.8289], ["Hf", 0.0879, 0.5414, 0.0698], ["Hf", 0.6248, 0.162, 0.083], ["Y", 0.9189, 0.5776, 0.5347], ["N", 0.1858, 0.6667, 0.9667], ["Hf", 0.3329, 0.7998, 0.7358], ["Y", 0.3873, 0.6698, 0.0531], ["O", 0.1816, 0.9713, 0.0361], ["Hf", 0.6611, 0.1559, 0.5506], ["O", 0.5392, 0.6053, 0.6372], ["Hf", 0.8042, 0.9397, 0.0662], ["O", 0.8192, 0.1946, 0.4505], ["O", 0.7217, 0.9854, 0.4901], ["Hf", 0.5992, 0.9845, 0.8396], ["O", 0.2038, 0.9376, 0.5414], ["O", 0.9343, 0.9386, 0.2136], ["Hf", 0.5527, 0.9276, 0.2153], ["N", 0.8532, 0.3309, 0.8569], ["O", 0.3219, 0.6784, 0.376], ["O", 0.9985, 0.1447, 0.3045], ["O", 0.3765, 0.4725, 0.9726], ["O", 0.6874, 0.3278, 0.0193], ["O", 0.7937, 0.5003, 0.6645], ["Hf", 0.937, 0.775, 0.2947], ["O", 0.7085, 0.0377, 0.237], ["O", 0.781, 0.9831, 0.8674], ["O", 0.2495, 0.5125, 0.1688], ["Hf", 0.6005, 0.6443, 0.8172], ["Hf", 0.8472, 0.0422, 0.357], ["Hf", 0.1331, 0.0877, 0.4523], ["N", 0.551, 0.1595, 0.9048], ["O", 0.0411, 0.4817, 0.6813], ["O", 0.985, 0.9609, 0.458], ["O", 0.5863, 0.6539, 0.0053], ["O", 0.2722, 0.4654, 0.4883], ["Y", 0.3675, 0.0409, 0.9904]]}, "structure_after_r2scan": {"lattice_angstrom": [[11.092, -0.143, 0.159], [-0.143, 11.245, 0.286], [0.159, 0.286, 10.766]], "sites_fractional": [["O", 0.2663, 0.2547, 0.2956], ["Hf", 0.0879, 0.7978, 0.9698], ["Hf", 0.4011, 0.6074, 0.5163], ["Hf", 0.8731, 0.306, 0.0504], ["O", 0.5772, 0.7977, 0.3839], ["O", 0.146, 0.8381, 0.7704], ["O", 0.176, 0.4036, 0.964], ["Hf", 0.5619, 0.8957, 0.5574], ["Hf", 0.6406, 0.4634, 0.5767], ["Y", 0.2885, 0.8753, 0.3917], ["O", 0.4137, 0.8937, 0.8629], ["N", 0.0494, 0.6893, 0.163], ["Hf", 0.4057, 0.1876, 0.6891], ["Hf", 0.186, 0.2407, 0.8742], ["O", 0.4214, 0.6607, 0.861], ["O", 0.023, 0.1969, 0.9777], ["O", 0.5613, 0.3006, 0.637], ["O", 0.2958, 0.1109, 0.8207], ["Hf", 0.6399, 0.3884, 0.2895], ["N", 0.768, 0.7779, 0.1848], ["Hf", 0.6789, 0.666, 0.3249], ["Hf", 0.0401, 0.8788, 0.5921], ["O", 0.9363, 0.9733, 0.6918], ["O", 0.4016, 0.838, 0.1624], ["N", 0.5578, 0.5205, 0.4084], ["Y", 0.9093, 0.1413, 0.8051], ["O", 0.4797, 0.3309, 0.2136], ["Y", 0.0938, 0.0872, 0.1393], ["O", 0.7613, 0.4011, 0.4382], ["Hf", 0.7825, 0.6503, 0.0428], ["N", 0.2952, 0.3509, 0.7451], ["O", 0.5838, 0.2298, 0.4003], ["Hf", 0.8278, 0.8253, 0.7821], ["O", 0.0105, 0.4828, 0.3997], ["O", 0.0844, 0.7424, 0.4335], ["N", 0.5279, 0.0504, 0.6491], ["O", 0.8107, 0.1294, 0.0319], ["Hf", 0.3198, 0.349, 0.1287], ["O", 0.9162, 0.5157, 0.0014], ["O", 0.0727, 0.2793, 0.4857], ["N", 0.4702, 0.0911, 0.1761], ["Y", 0.1727, 0.5856, 0.3415], ["Hf", 0.9292, 0.3265, 0.358], ["O", 0.7148, 0.5369, 0.1949], ["O", 0.3868, 0.8089, 0.5818], ["O", 0.2951, 0.6123, 0.6829], ["Hf", 0.4282, 0.1693, 0.3359], ["O", 0.8296, 0.6865, 0.4067], ["O", 0.7448, 0.1896, 0.7156], ["Hf", 0.1581, 0.3758, 0.614], ["O", 0.9432, 0.7371, 0.6682], ["N", 0.6416, 0.8265, 0.7257], ["Hf", 0.6588, 0.3044, 0.8354], ["N", 0.606, 0.953, 0.0357], ["O", 0.4558, 0.9891, 0.3985], ["O", 0.3228, 0.1852, 0.5231], ["O", 0.0059, 0.3725, 0.1728], ["N", 0.9037, 0.8126, 0.9623], ["O", 0.2621, 0.1946, 0.0495], ["Hf", 0.894, 0.5028, 0.8058], ["N", 0.7808, 0.6451, 0.8487], ["O", 0.2195, 0.0289, 0.2856], ["O", 0.7899, 0.2891, 0.2312], ["O", 0.0779, 0.2327, 0.7287], ["O", 0.6007, 0.4649, 0.7876], ["Hf", 0.3, 0.5083, 0.8512], ["Hf", 0.0882, 0.5314, 0.0729], ["Hf", 0.6191, 0.1491, 0.0717], ["Y", 0.9455, 0.5984, 0.5352], ["N", 0.1937, 0.6469, 0.9412], ["Hf", 0.3134, 0.7795, 0.7591], ["Y", 0.4089, 0.6637, 0.0648], ["O", 0.1673, 0.9417, 0.0279], ["Hf", 0.6709, 0.1607, 0.5545], ["O", 0.5542, 0.6187, 0.6218], ["Hf", 0.7933, 0.9403, 0.0595], ["O", 0.8373, 0.1833, 0.4643], ["O", 0.7056, 0.9949, 0.4857], ["Hf", 0.5872, 0.9779, 0.8383], ["O", 0.1769, 0.9832, 0.5236], ["O", 0.9392, 0.9553, 0.1917], ["Hf", 0.546, 0.9249, 0.2294], ["N", 0.8471, 0.3375, 0.8577], ["O", 0.3356, 0.6893, 0.3685], ["O", 0.0053, 0.1525, 0.31], ["O", 0.4041, 0.4646, 0.9988], ["O", 0.6768, 0.3214, 0.0269], ["O", 0.8006, 0.5092, 0.6451], ["Hf", 0.9436, 0.7893, 0.2808], ["O", 0.7108, 0.0254, 0.2314], ["O", 0.7727, 0.9804, 0.8627], ["O", 0.2444, 0.5052, 0.1778], ["Hf", 0.6023, 0.6461, 0.8085], ["Hf", 0.8444, 0.0447, 0.3551], ["Hf", 0.165, 0.1427, 0.4228], ["N", 0.5433, 0.1569, 0.8959], ["O", 0.0465, 0.4907, 0.6902], ["O", 0.9369, 0.9134, 0.4334], ["O", 0.6011, 0.6657, 0.0092], ["O", 0.2681, 0.4807, 0.4911], ["Y", 0.3595, 0.0147, 0.0141]]}, "run_times": ["r²SCAN and HSE06 on the channel's crystal in our DFT code (4 atoms): 11 s on 16 vCPUs (Intel Xeon).", "melt, quench and vibrations of the glass with PET-MAD, 6 runs (101 atoms): 1,137 to 1,659 s each on 4 vCPUs (AMD EPYC, Intel Xeon).", "r²SCAN relaxation of the glass in our DFT code, 6 runs (101 atoms): 248 to 1,466 s each on 16 vCPUs (Intel Xeon).", "levels of the glass in our DFT code, once with HSE06 and twice with dielectric-dependent PBE0, 6 runs (101 atoms): 626 to 1,851 s each on 16 vCPUs (Intel Xeon).", "melt and quench of the insulator on the channel with PET-MAD, 10 runs (285 atoms): 1,179 to 1,441 s each on 16 vCPUs (AMD EPYC, Intel Xeon).", "r²SCAN relaxation of the stack in our DFT code, 10 runs (375 atoms): 516 to 1,378 s each on 16 vCPUs (Intel Xeon)."]}